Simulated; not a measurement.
{"formula": "HfGeO4", "space_group": "I4_1/a", "property": "point defect", "of": {"defect": "F on O's site"}, "method": {"name": "r²SCAN supercell at one k-point, searched from several starting structures in PBEsol, corrected for its size, and set against HSE06's band edges, with the energies of the states that are stable or nearly so from a larger supercell of 192 atoms", "program": "VASP 6.6.1, with our DFT code for the band edges and the permittivity, and pydefect 0.10.1 for the correction", "known_error": "Twenty donors' levels were 0.15 eV from measured ones on average, but the seven deeper than 0.1 eV were 0.4 off and the worst 1.4; formation energies were 0.5 eV off for Schottky and Frenkel pairs, nearly all in halides, and a like calculation of neutral oxygen vacancies was 0.8 eV off; those tests had no larger supercell."}, "notes": ["Charges from +1 to −1 were calculated, in a supercell of 96 atoms whose images lie 9.7 Å apart. There, at one mean-value k-point, away from Γ, VASP relaxed 13 defect structures with PBEsol, and then, with r²SCAN, the best at each charge that the defect held. A relaxation stops, often at its first step in the second functional, once it is predicted to gain under 4 meV more in the first or 8 meV in the second, and that gain is counted. One that runs out of steps may have up to 50 meV left. The size correction (after Kumagai and Oba) uses a static permittivity of 13.9 to 17.3 by axis.", "The remaining notes are on the crystal's structure and ground state.", "The gap in r²SCAN is typically 20 to 30% too narrow, by our tests."], "caution": "Some of these results are doubtful; see the notes after them.", "values": {"host_band_gap_eV": 6.21, "stable_charges": [1, -1], "transition_levels": [{"charges": "+1/-1", "above_valence_band_eV": 4.62, "below_conduction_band_eV": 1.59}], "formation_energy_with_fermi_level_at_valence_band_top_eV": {"+1": -2.6, "0": 2.18, "-1": 6.65}, "formation_energy_with_fermi_level_in_mid_gap_eV": 0.51, "growth_for_these_energies": {"favours_the_defect": "most", "chemical_potentials_from_elements_at_0_K_eV": {"F": -3.57, "O": -2.73}, "in_equilibrium_with": ["elemental Ge", "solid HfF₄ from the Materials Project"]}, "capture_of_a_carrier": {"charge_before": -1, "captures": "hole", "zero_phonon_line_eV": 4.46, "relaxation_energy_eV": 1.34, "mean_phonon_energy_meV": 69, "huang_rhys_factor": 19.4, "classical_barrier_to_nonradiative_capture_eV": 1.83, "emission_peak_if_radiative_eV": 3.13, "emission_width_at_300_K_eV": 0.77}}, "structure": {"origin_choice": 2, "cell": {"a": 4.854, "c": 10.52}, "sites": [["Hf", "4a", 0, 0.25, 0.125], ["Ge", "4b", 0, 0.25, 0.625], ["O", "16f", 0.1725, 0.0183, 0.2933]], "relaxed_in": "r²SCAN", "starting_structure": "a measured one from the Crystallography Open Database"}, "ground_state": {"method": "r²SCAN", "program": "our DFT code", "energy_above_hull_meV_per_atom": 0, "magnetic_order": "none"}, "notes_on_the_results": {"notes": ["Aligned by the mean electrostatic potential, HSE06's valence-band top lies 0.79 eV below r²SCAN's, and its conduction-band bottom 0.44 eV above r²SCAN's, whose gap is 4.99 eV with the supercell's settings. These values leave out spin–orbit coupling, which hardly changes the ground state's gap. Unless it is said below, a deep level stays put while those edges move, so its depth changes by that edge's shift.", "With r²SCAN, VASP also relaxed the states that are stable or nearly so in a larger supercell, of 192 atoms whose images lie 13.7 Å apart, and corrected them likewise. That changed their energies by +0.02 eV at +1, −0.01 eV at 0 and −0.07 eV at −1. The results include those changes, while the structures, the relaxation that follows a capture and any other state's energy are the first cell's. Counting from the valence-band top, the first cell alone gave (+1/−1) at 4.67 eV.", "The level (+1/−1) takes more than one electron at once (negative U), and there the charge 0 lies 0.16 eV higher.", "At a charge of +1, it has 1 Ge at 2.01 Å and 2 Hf at 2.22 to 2.48 Å, where O had 1 Ge at 1.77 Å and 2 Hf at 2.13 to 2.26 Å. At a charge of −1, it has 2 Hf at 2.03 to 2.11 Å, 1 O at 2.24 Å and 1 Ge at 2.28 Å, where O had 1 Ge at 1.77 Å and 2 Hf at 2.13 to 2.26 Å, and lies 0.4 Å off the site.", "At a charge of −1 the defect can capture a hole from the valence-band top, which frees 4.46 eV. The atoms then move, by 3.3 amu^½ Å in mass-weighted distance, and give 1.34 eV to phonons, so the emission peaks at 3.13 eV. Of that relaxation, 0.29 eV is the correction for the cell's size, mostly for the ions' polarisation beyond it. The motion and its forces are only those within the cell. By the forces that set off that motion, the phonons' mean energy is 69 meV, and so the Huang–Rhys factor is 19. That makes the band 0.71 eV wide at half its height in the cold, and 0.77 eV at 300 K. The two states' parabolas cross 1.8 eV up, which is the classical barrier to capture without light. Any error in HSE06's gap passes into these energies. This capture is at the level (0/−1), 4.46 eV above the valence-band top and 1.75 eV below the conduction-band bottom. That isn't among the levels above, since the state at a charge of 0 misses being stable by 0.16 eV where it comes nearest. In that state, with one unpaired electron and 44% of the atoms' spin on one Ge, it has 2 Hf at 2.07 to 2.21 Å, 1 Ge at 2.29 Å and 1 O at 2.35 Å, where O had 1 Ge at 1.77 Å, 2 Hf at 2.13 to 2.26 Å and 1 O at 2.54 Å. Stiff modes rule the phonons' mean energy, so the Huang–Rhys factor is a lower bound. The hole is taken from its band's edge, though by this method it first traps itself in this crystal, by 0.50 eV, which would lower the zero-phonon line by as much. In our tests in GaN, this method's emission peaks were 0.15 to 0.9 eV too low.", "F₂ and O₂ are taken as no richer than at 1000 K and 1 bar, and all else is at 0 K. With the Fermi level less than 2.60 eV above the valence-band top its energy is below zero, so it would form until it had pushed the Fermi level back. The supercell's shape and volume were held, and the strain around this F reaches its images, so the formation energies may be too high or too low.", "Only the nearest neighbours are listed, so longer bonds may be left out. HSE06 often makes so wide a gap too narrow, by a few tenths of an eV or, in the widest, by over 2 eV, so levels may lie further from one edge or both than is given, and one just inside the true gap may be missed. The edges' error also passes into the formation energies of charged states, and of those with a shallow or localised carrier."]}, "run_times": {"this_property": ["Our DFT code, r²SCAN single point (12 atoms, 75 k-points): 5 s on 4 vCPUs (Intel Xeon 6975P-C).", "Our DFT code, HSE06 single point with band energies (12 atoms, 4×4×4 k-mesh, bands at 2 k-points): 31 s on 16 vCPUs (AMD EPYC).", "Our DFT code, r²SCAN single point with band energies (12 atoms, 147 k-points, bands at 4 k-points): 5 s on 4 vCPUs (Intel Xeon 6975P-C).", "Our DFT code, r²SCAN DFPT Γ-point phonons, permittivity and Born charges with their ground state (12 atoms, 75 k-points, further k-points of its own for the field's response): 48 s on 4 vCPUs (Intel Xeon 6975P-C).", "pydefect, finite-size charge corrections, 15 runs: 2 to 4 s each on 4 vCPUs, summing to 34 s.", "Its runs, timed or not, include those on the perfect crystal, and any on an element, but not those behind its hull of competing phases."]}}